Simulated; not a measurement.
{"formula": "Hf2PdCu3Al2", "space_group": "P3m1", "property": "plasma frequency and Fermi velocity", "method": {"name": "r²SCAN", "program": "The DFT code and BoltzTraP2 26.3.1", "known_error": "In our tests on 28 metals, its plasma frequencies missed the measured ones by 13% in the median and were mostly too high, most of all in the magnets Fe and FeSn, at 1.7 and 2.6 times the measured."}, "notes": ["BoltzTraP2 interpolated the bands from 198 irreducible k-points. The sums over the Fermi surface are at 300 K, without spin–orbit coupling. The plasma frequency is Drude's, unscreened. All electrons are taken to have one mean free path λ, which isn't calculated. Correlations that make electrons heavier are left out."], "structure": {"cell": {"a": 4.215, "c": 8.049}, "sites": [["Hf", "1a", 0, 0, 0], ["Hf", "1b", "1/3", "2/3", 0.4936], ["Pd", "1a", 0, 0, 0.6604], ["Cu", "1a", 0, 0, 0.3294], ["Cu", "1b", "1/3", "2/3", 0.1573], ["Cu", "1b", "1/3", "2/3", 0.8366], ["Al", "1c", "2/3", "1/3", 0.2321], ["Al", "1c", "2/3", "1/3", 0.7635]], "relaxed_in": "r²SCAN", "starting_structure": "a calculated one from the Open Quantum Materials Database"}, "values": {"plasma_frequency_eV": 3.33, "rms_fermi_velocity_1e5_m_per_s": 4.68, "resistivity_times_mean_free_path_1e-16_ohm_m2": 22.0, "lowest_plasma_frequency_eV": 2.11, "highest_plasma_frequency_eV": 3.8, "resistivity_times_mean_free_path_along_best_axis_1e-16_ohm_m2": 17.7, "resistivity_times_mean_free_path_along_worst_axis_1e-16_ohm_m2": 43.6}, "ground_state": {"method": "r²SCAN", "program": "dft", "energy_above_hull_meV_per_atom": 27, "magnetic_order": "none"}, "notes_on_the_results": {"notes": ["The plasma frequency is 3.80 eV in the ab plane and 2.11 along c, with a root mean square of 3.33. On their own k-mesh, these sums have 0.30 states per eV and atom at the Fermi level.", "The resistivity times λ is 17.7 × 10⁻¹⁶ Ω m² in the ab plane and 43.6 along c, with a harmonic mean of 22.0."]}, "run_times": {"this_property": ["r²SCAN single point with band energies (8 atoms, 450 k-points, bands at 84 k-points): 24 s on 4 vCPUs (AMD EPYC).", "r²SCAN single point with band energies, 2 runs (8 atoms, 450 k-points): 14 s (bands at 198 k-points) and 21 s (bands at 320 k-points) on 16 vCPUs (AMD EPYC).", "BoltzTraP2, band interpolation and Boltzmann transport, 2 runs (8 atoms, 6 bands): 4 s (84 irreducible k-points) and 5 s (198 irreducible k-points) on 4 vCPUs (Intel Xeon).", "Together these used 12 vCPU-minutes."]}}